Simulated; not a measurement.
{"formula": "Tl3InF6", "space_group": "Fm-3m", "property": "electronic permittivity and Born charges", "method": {"name": "HSE06 perturbation theory, with the ions held, on the structure from r²SCAN", "program": "dft", "known_error": "In our tests of HSE06 on 19 crystals without moments, the electronic permittivity was typically 2% from the measured one, and at worst 35% too low."}, "notes": ["The indices and the reflectance, at normal incidence, hold well below the gap and above the vibrations, and the polarisability is by Clausius and Mossotti's relation.", "Tensors have x along a and y in the plane of a and b, and a Born tensor is that of the atom at its site's listed position, with a row for each direction of the field. An element's sites are numbered in the structure's order.", "The values leave out spin–orbit coupling.", "The remaining notes are on the crystal's structure and ground state.", "Without spin–orbit coupling, the gap in r²SCAN of a halide of Tl or Pb is typically about 10% too narrow.", "With spin–orbit coupling a gap in r²SCAN is usually too narrow, so it needn't be nearer the real one than the gap without."], "caution": "Some of these results are doubtful; see the notes after them.", "structure": {"cell": {"a": 9.303}, "sites": [["Tl", "4a", 0, 0, 0], ["Tl", "8c", 0.25, 0.25, 0.25], ["In", "4b", 0.5, 0.5, 0.5], ["F", "24e", 0.2776, 0, 0]], "relaxed_in": "r²SCAN", "starting_structure": "a calculated one from the Materials Cloud three-dimensional crystals database, as copied in the data set Massive Atomic Diversity"}, "values": {"electronic_permittivity": 2.93, "refractive_index": 1.71, "principal_refractive_indices": [1.711, 1.711, 1.711], "birefringence": 0.0, "reflectance_below_the_gap": 0.069, "electronic_polarisability_Å3_per_formula_unit": 18.8, "electronic_permittivity_tensor": [[2.93, 0, 0], [0, 2.93, 0], [0, 0, 2.93]], "born_charges_e": [{"site": "Tl1", "mean": 1.68}, {"site": "Tl2", "mean": 1.6}, {"site": "In", "mean": 3.52}, {"site": "F", "mean": -1.4, "tensor": [[-2.08, 0, 0], [0, -1.06, 0], [0, 0, -1.06]]}]}, "measured": ["Measured: refractive index 1.746 (cubic, single crystal, at 589 nm)."], "ground_state": {"method": "r²SCAN", "program": "dft", "energy_above_hull_meV_per_atom": 54, "magnetic_order": "none"}, "notes_on_the_results": {"notes": ["The structure's stability wasn't tested in HSE06. In r²SCAN a vibration at Γ is imaginary, at 103i cm⁻¹.", "The remaining notes are on the crystal's structure and ground state.", "Another structure of this formula, one from Alexandria in space group P2_1/c, lies 54 meV per atom below the crystal."]}, "run_times": {"this_property": ["HSE06 single point (10 atoms, 16 k-points): 5 s on 16 vCPUs (AMD EPYC).", "HSE06 DFPT permittivity and Born charges with their ground state (10 atoms, 16 k-points, 32-point k-mesh for the field's response in a reduced basis, 256-point k-mesh for the sum of the electric susceptibility, 2×2×2 k-mesh for the exact exchange in that response): 13 min on 16 vCPUs (Intel Xeon).", "Together these used 3.5 vCPU-hours."]}}